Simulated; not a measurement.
{"formula": "Sc2SiS", "space_group": "Cmcm", "property": "electric field gradients and quadrupole couplings", "method": {"name": "r²SCAN", "program": "dft", "known_error": "In our tests on 74 crystals, 83 quadrupole couplings of various elements lay typically 10% from the measured ones, and within 25% four times in five, though small ones can be far off."}, "notes": ["The gradients are for atoms at rest. Vzz is the tensor's principal value of largest size. A coupling is the size of eQVzz/h, for the isotope's tabulated quadrupole moment Q (Stone, IAEA, INDC(NDS)-0833, 2021). A site's number counts its element's sites in the structure's order."], "caution": "Some of these results are doubtful; see the notes after them.", "values": {"sites": {"Sc1": {"Vzz_1e21_V_per_m2": 0.75, "asymmetry": 0.21, "Vzz_axis": "along b (towards a neighbouring S)", "isotope": "45Sc", "quadrupole_coupling_size_MHz": 4.0, "highest_NQR_line_MHz": 0.853}, "Sc2": {"Vzz_1e21_V_per_m2": -1.8, "asymmetry": 0.23, "Vzz_axis": "along b (along its bonds to S and Si)", "isotope": "45Sc", "quadrupole_coupling_size_MHz": 9.57, "highest_NQR_line_MHz": 2.04}, "Si": {"Vzz_1e21_V_per_m2": -2.76, "asymmetry": 0.15}, "S": {"Vzz_1e21_V_per_m2": -1.28, "asymmetry": 0.33, "isotope": "33S", "quadrupole_coupling_size_MHz": 2.14, "highest_NQR_line_MHz": 1.09}}}, "structure": {"cell": {"a": 3.81, "b": 20.342, "c": 3.697}, "sites": [["Sc", "4c", 0, 0.0663, 0.25], ["Sc", "4c", 0, 0.3228, 0.25], ["Si", "4c", 0, 0.4586, 0.25], ["S", "4c", 0, 0.1918, 0.25]], "relaxed_in": "r²SCAN", "starting_structure": "a calculated one from the Alexandria database"}, "ground_state": {"method": "r²SCAN", "program": "dft", "energy_above_hull_meV_per_atom": 0, "magnetic_order": "none"}, "notes_on_the_results": {"notes": ["At Si and S, a coarser mesh of k-points may change the gradient by up to a quarter, or by 0.04 × 10²¹ V/m² where it is small."]}, "run_times": {"this_property": ["r²SCAN single point with electric field gradients, 2 runs (8 atoms): 7 s (1,512 k-points) and 13 s (2,750 k-points) on 16 vCPUs (AMD EPYC)."]}}